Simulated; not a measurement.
{"formula": "HfSnO4", "space_group": "Cmmm", "property": "point defect", "of": {"defect": "Al on Sn's site"}, "method": {"name": "DD-RSH-CAM supercell at one k-point, with the atoms held where r²SCAN left them after a search in PBEsol, and corrected for its size", "program": "VASP 6.6.1, with our DFT code for the band gap and the permittivities, and pydefect 0.10.1 for the correction", "known_error": "Four deep acceptors' levels were 0.4 to 1.2 eV deeper than measured."}, "notes": ["Charges from +3 to −1 were calculated, in a supercell of 72 atoms whose images lie 9.6 Å apart. There, at one mean-value k-point, away from Γ, VASP relaxed 16 defect structures with PBEsol, and then, with r²SCAN, the best at each charge that the defect held. A relaxation stops, often at its first step in the second functional, once it is predicted to gain under 4 meV more in the first or 8 meV in the second, and that gain is counted. One that runs out of steps may have up to 50 meV left. The size correction (after Kumagai and Oba) uses a static permittivity of 14.2 to 17.7 by axis.", "VASP then ran DD-RSH-CAM on four of the defect's structures and on the perfect cell, with the atoms held. Those are the states that were stable in r²SCAN or might become so, and the hybrid hasn't tested any other charge. The valence-band top is the perfect cell's highest level, moved by r²SCAN's step from its k-point to the true top, and the gap of 5.4 eV is DD-RSH-CAM's by our DFT code. These values leave out spin–orbit coupling, which hardly changes the ground state's gap. DD-RSH-CAM's share of exact exchange falls from 100% at short range to 24% at long range, which is the inverse of the crystal's electronic permittivity, and is half way between at 0.3 Å. Where a band edge is made of d levels whose shell isn't full, DD-RSH-CAM's gap can be far too wide: by 1 to 3 eV in the monoxides from MnO to NiO (Liu et al., 2020, J. Phys.: Condens. Matter 32, 015502). In our tests it is 0.7 eV too wide in TiO₂, whose shell is empty, and in LiCoO₂, whose cobalt has no moment, it is 6.5 eV where HSE06 gives 4.2.", "This Al has no valence electron left to give once the defect's charge is −1, so at +1 the further holes are on the host's atoms. Only the nearest neighbours are listed, so longer bonds may be left out.", "The remaining notes are on the crystal's structure and ground state.", "The gap in r²SCAN is typically 20 to 30% too narrow, by our tests."], "caution": "Some of these results are doubtful; see the notes after them.", "structure": {"cell": {"a": 6.779, "b": 6.831, "c": 3.201}, "sites": [["Hf", "2a", 0, 0, 0], ["Sn", "2c", 0.5, 0, 0.5], ["O", "4h", 0.1957, 0, 0.5], ["O", "4i", 0, 0.3062, 0]], "relaxed_in": "r²SCAN", "starting_structure": "a calculated one, made by putting other elements into a structure from the Materials Project or the Crystallography Open Database and relaxing it with the learned potential PET-OMat"}, "values": {"host_band_gap_eV": 5.41, "stable_charges": [1, 0, -1], "further_charges_may_be_stable": true, "transition_levels": [{"charges": "+1/0", "above_valence_band_eV": 1.29, "below_conduction_band_eV": 4.11}, {"charges": "0/-1", "above_valence_band_eV": 1.83, "below_conduction_band_eV": 3.58}]}, "ground_state": {"method": "r²SCAN", "program": "our DFT code", "energy_above_hull_meV_per_atom": 26, "magnetic_order": "none"}, "notes_on_the_results": {"notes": ["As the Fermi level rises through the gap, the defect's charge goes from +1 to 0, then −1. (+1/0) lies 1.29 eV above the valence-band top and 4.11 eV below the conduction-band bottom. (0/−1) lies 1.83 eV above the valence-band top and 3.58 eV below the conduction-band bottom.", "Counting from the valence-band top, the study from r²SCAN's energies, in HSE06's gap of 4.1 eV, has (0/−1) at 0.97 eV. That puts (0/−1) 3.15 eV below HSE06's conduction-band bottom. That study's energy at a charge of 0 isn't plain r²SCAN's, whose self-interaction tends to spread a carrier. The trapped hole's energy is taken from its orbital, as calculated in the same structure without that carrier.", "At a charge of −1, it has 6 O at 1.97 to 2.01 Å, where Sn had 6 O at 2.07 Å. At a charge of 0, with one unpaired electron and 83% of the atoms' spin on one O, it has 6 O at 1.90 to 2.03 Å, where Sn had 6 O at 2.07 Å. At a charge of +1, it has 6 O at 1.83 to 2.05 Å, where Sn had 6 O at 2.07 Å, and lies 0.3 Å off the site, and one O atom has moved 1.0 Å off its site, and two O have formed a bond of 1.52 Å.", "At a charge of +1, DD-RSH-CAM leaves a force of 1.3 eV/Å, net of any in the perfect cell, on an atom, so that state might gain up to some tenths of an eV by relaxing. With self-interaction taken out, the study in r²SCAN traps a hole 0.97 eV from the valence-band top, at a charge of 0. Methods can differ by half an eV or more on such a carrier, even on one structure.", "No starting structure put a second hole into the first one's distortion, so a state with two may lie lower than any here, which would deepen its level or add one.", "In the study in r²SCAN, the last hole at a charge of +1 is bound hardly more deeply, if at all, than one that traps itself in the perfect crystal, which gains 0.29 eV with its self-interaction avoided. So it may belong or pass to the host, and that charge may not be stable."]}, "run_times": {"this_property": ["Our DFT code, r²SCAN DFPT permittivity and Born charges with their ground state (6 atoms, 128 k-points, further k-points of its own for the field's response): 17 s on 4 vCPUs (Intel Xeon Platinum 8488C).", "Our DFT code, RPA@r²SCAN dielectric matrix at one q-point with its ground state (6 atoms, 8 k-points, 665 empty bands, 150 eV screening cutoff): 9 s on 4 vCPUs (AMD EPYC).", "Our DFT code, DD-RSH-CAM single point (6 atoms, 64 k-points): 15 s on 16 vCPUs (AMD EPYC).", "Our DFT code, r²SCAN single point (6 atoms, 128 k-points): 15 s on 4 vCPUs (AMD EPYC 7R43).", "Our DFT code, HSE06 single point (6 atoms, 64 k-points): 5 s on 16 vCPUs (AMD EPYC).", "Our DFT code, r²SCAN single point with band energies (6 atoms, 250 k-points, bands at 4 k-points): 7 s on 4 vCPUs (Intel Xeon Platinum 8488C).", "Our DFT code, r²SCAN DFPT Γ-point phonons, permittivity and Born charges with their ground state (6 atoms, 128 k-points, further k-points of its own for the field's response): 26 s on 4 vCPUs (Intel Xeon 6975P-C).", "pydefect, finite-size charge corrections, 25 runs: 2 to 4 s each on 4 vCPUs, summing to 61 s.", "Its runs, timed or not, include those on the perfect crystal, and the semilocal search for the defect's structures."]}}